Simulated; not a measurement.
{"formula": "Cr3Si", "space_group": "Pm-3n", "property": "relaxed structure and ground state", "method": {"name": "revPBE", "program": "dft", "in_general": "The crystal is relaxed with density functional theory in a plane-wave PAW code, using revPBE, a GGA functional, with spin. DFT starts from a learned potential's guess (PET-MAD or PET-OMat) where that lies near the starting structure, and from the starting structure too where the guess goes far. A few collinear magnetic orders are tried wherever a moment survives, and the relaxation keeps the starting symmetry unless such an order lowers it. All this is at 0 K, for perfectly ordered crystals, without zero-point energy, spin–orbit coupling, a Hubbard U or long-range dispersion forces."}, "structure": {"cell": {"a": 4.533}, "sites": [["Cr", "6c", 0.25, 0, 0.5], ["Si", "2a", 0, 0, 0]], "relaxed_in": "revPBE", "starting_structure": "a measured one from the Crystallography Open Database", "before_relaxation": {"space_group": "Pm-3n", "cell": {"a": 4.555}, "sites": [["Cr", "6c", 0.25, 0, 0.5], ["Si", "2a", 0, 0, 0]]}}, "values": {"volume_Å3_per_atom": 11.65, "density_g_per_cm3": 6.56, "formation_energy_eV_per_atom": -0.316, "band_gap_eV": 0.0, "magnetic_order": "none"}, "measured": ["Measured at an unlisted temperature: a = 4.555 Å (Arkiv foer Kemi, Mineralogi och Geologi, A 11, 1, 1933; COD 1010032). Cells that old were often given in kX units, and so may be 0.2% too short. The relaxed volume is 1.4% smaller."], "notes_on_the_results": {"notes": ["Relaxed Cr₃Si: space group Pm-3n, 8 atoms in the primitive cell, 11.65 Å³ per atom, 6.56 g/cm³", "Neighbours: Cr has 10 Cr (2 at 2.27 and 8 at 2.78 Å) and 4 Si at 2.53 Å. Si has 12 Cr at 2.53 Å [icosahedron]. The shortest Si–Si distance is 3.93 Å.", "Formation energy: −0.316 eV per atom, from antiferromagnetic bcc Cr (space group Im-3m) and Si (space group Fd-3m).", "Magnetism: no moments. No lower state came from starting with parallel or opposed spins.", "Band gap (revPBE): none, so it is a metal. The density of states at the Fermi level, averaged over about 0.1 eV, is 0.71 per eV per atom."]}, "run_times": {"this_calculation": ["revPBE single point, 18 runs: from 3 s (8 atoms, 500 k-points, light settings) to 3.1 min (16 atoms, 250 k-points, spin-polarised, light settings) on 4 vCPUs, summing to 17 min.", "revPBE single point (16 atoms, 6×6×6 k-mesh, spin-polarised, light settings): 17 s on 16 vCPUs (AMD EPYC).", "revPBE relaxation (8 atoms, 500 k-points, 5 steps): 13 s on 4 vCPUs (Intel Xeon).", "revPBE relaxation, 2 runs (16 atoms, 180 k-points, spin-polarised, 7 steps): 38 to 42 s each on 16 vCPUs.", "revPBE single point with band energies, 2 runs (8 atoms, 500 k-points, bands at 91 k-points): 6 s each on 4 vCPUs (AMD EPYC).", "Together these used 97 vCPU-minutes."]}}